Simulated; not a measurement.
{"formula": "V3PdPt4", "space_group": "Pmmm", "property": "Bader charges", "method": {"name": "r²SCAN, with Bader's analysis of the density", "program": "our DFT code", "known_error": "In our tests on over 100 crystals, our DFT code's and VASP's mean charges of an element differed by 0.01 e in the median, and by about 0.3 e at most, in perchlorates, where our DFT code's match a calculation with all the electrons."}, "notes": ["Sites are numbered by element in the order of the structure's list, and are given only where an element's atoms differ by 0.05 e or more.", "A Bader charge is not an oxidation state: in a salt it's usually smaller, and in an alloy it also counts how the atoms share the space.", "Our own script averages the atoms' charges, and gives any maximum of the density on a bond between two like atoms of a non-metal or metalloid to those atoms.", "Electrons between the atoms, as in an electride, count as an atom's unless the density has a maximum there.", "The values leave out spin–orbit coupling.", "The remaining notes are on the crystal's structure and ground state.", "r²SCAN can give a metal moments that are too large, or that the real one lacks, and can choose the wrong order.", "r²SCAN's large moments on V made several metals' volumes over 5% too large in our tests."], "caution": "The crystal's structure or ground state is in some doubt; see the notes after the results.", "structure": {"cell": {"a": 3.877, "b": 3.867, "c": 7.749}, "sites": [["V", "1a", 0, 0, 0], ["V", "2s", 0.5, 0, 0.2475], ["Pd", "1c", 0, 0, 0.5], ["Pt", "1f", 0.5, 0.5, 0], ["Pt", "1h", 0.5, 0.5, 0.5], ["Pt", "2r", 0, 0.5, 0.245]], "relaxed_in": "r²SCAN", "starting_structure": "a calculated one from the Alexandria database"}, "values": {"mean_charges_e": {"V": 1.21, "Pd": -0.21, "Pt": -0.86}, "charges_of_unlike_sites_e": {"V1": 1.14, "V2": 1.25, "Pt1": -1.09, "Pt2": -0.62, "Pt3": -0.86}, "mean_basin_volumes_Å3": {"V": 9.7, "Pd": 14.7, "Pt": 18.1}}, "ground_state": {"method": "r²SCAN", "program": "our DFT code", "energy_above_hull_meV_per_atom": 40, "magnetic_order": "antiferromagnetic"}, "notes_on_the_results": {"notes": ["The remaining notes are on the crystal's structure and ground state.", "In its magnetic order, a distortion shifts atoms by up to 0.02 Å, which is averaged out in the structure that is given."]}, "run_times": {"this_property": ["Our DFT code, r²SCAN single point with Bader charges (16 atoms, 400 k-points, spin-polarised): 85 s on 16 vCPUs (AMD EPYC)."]}}